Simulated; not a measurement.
{"formula": "Ba2AuPaS5", "space_group": "Cmc2_1", "property": "relaxed structure and formation energy", "method": {"name": "r²SCAN+rVV10", "program": "dft", "known_error": "On compounds of Pa to Cm in our tests, with or without rVV10, it missed over 50 measured formation enthalpies by 0.07 to 0.08 eV per atom and 147 volumes by 2.2% on average. Its competing phases and elements may have used any of our builds. Put on one zero, their energies agreed within 0.13 meV per atom in nine of ten, but about one magnetic run in fifty ended in another state."}, "notes": ["A learned potential took the relaxation's first steps, and DFT finished it. No distortion of lower symmetry was looked for, except any that an order of spins or orbitals brings, so the crystal may be unstable against one.", "The values with spin–orbit coupling rest on a further run, with no atom moved. All the others leave it out. With Pa to Cm we haven't tested the coupling's effect on the formation energy against measurement, and it can differ much between functionals and between programs.", "The hull is built from a list of measured and predicted phases of these elements, in the same method. Most of those were relaxed by a learned potential and then loosely by DFT, which in a few left the potential's cell as it was.", "In our tests the cohesive energies of 22 transition metals missed by 0.4 eV per atom on average, and a compound carries its elements' errors in proportion.", "In our tests the cohesive energies of Th to Cm missed by up to 1 eV per atom.", "A label such as Ba1 counts that element's sites, in the structure's order.", "The formation energy is relative to bcc Ba, fcc Au, tetragonal Pa and orthorhombic S₈.", "Our list of phases has no other structure of this formula, so none was compared.", "Few compounds of Pa have been made, so a missing competing phase is likelier than usual.", "Protactinium has no stable isotope, so this crystal is radioactive.", "Its two gaps alone don't show whether spin–orbit coupling has inverted the bands.", "With spin–orbit coupling a gap in r²SCAN+rVV10 is usually too narrow, unless the bands are inverted, so it needn't be nearer the real one than the gap without."], "caution": "Some of these results are doubtful; see the notes after them.", "structure": {"cell": {"a": 4.146, "b": 17.834, "c": 12.664}, "sites": [["Ba", "4a", 0, 0.1116, 0], ["Ba", "4a", 0, 0.1175, 0.3675], ["Au", "4a", 0, 0.4467, 0.2522], ["Pa", "4a", 0, 0.1973, 0.6762], ["S", "4a", 0, 0.0549, 0.6429], ["S", "4a", 0, 0.2939, 0.0374], ["S", "4a", 0, 0.2988, 0.317], ["S", "4a", 0, 0.343, 0.6809], ["S", "4a", 0, 0.4982, 0.926]], "relaxed_in": "r²SCAN+rVV10", "before_relaxation": {"source": "a calculated one from the Alexandria database", "space_group": "Cmc2_1", "cell": {"a": 4.183, "b": 18.229, "c": 12.84}, "sites": [["Ba", "4a", 0, 0.1095, 0], ["Ba", "4a", 0, 0.1182, 0.3692], ["Au", "4a", 0, 0.4391, 0.2513], ["Pa", "4a", 0, 0.2012, 0.6743], ["S", "4a", 0, 0.0617, 0.6404], ["S", "4a", 0, 0.2902, 0.0374], ["S", "4a", 0, 0.2964, 0.3124], ["S", "4a", 0, 0.3445, 0.6807], ["S", "4a", 0, 0.4991, 0.9197]]}}, "values": {"formation_energy_eV_per_atom": -1.828, "energy_above_hull_meV_per_atom": 39, "cohesive_energy_eV_per_atom": 5.22, "band_gap_eV": 0.54, "gap_is_direct": false, "least_direct_gap_eV": 0.66, "density_g_per_cm3": 6.12, "volume_Å3_per_atom": 26.01, "magnetic_order": "none", "formation_energy_with_spin_orbit_eV_per_atom": -1.832, "band_gap_with_spin_orbit_eV": 0.25, "least_direct_gap_with_spin_orbit_eV": 0.44, "dimensions_of_bonding": 3, "is_polar": true, "nearest_neighbours_Å": {"Au–S": 2.41, "Pa–S": 2.57, "Ba–S": 3.02}, "neighbours": {"Ba1 and Ba2": "8 S at 3.02 to 3.66 Å [more S from 4.19 Å]", "Au": "4 S (1 at 2.41, 2 at 2.49 and 1 at 2.76 Å) and 2 Pa at 3.44 Å [AuS₄, with angles of 97, 99, 113 and 121°]", "Pa": "6 S at 2.57 to 2.73 Å and 2 Au at 3.44 Å [PaS₆ octahedron, angles 81 to 99°]", "S1": "2 Au at 2.49 Å, 1 Pa at 2.57 Å and 2 Ba at 3.48 and 3.66 Å", "S2": "2 Pa at 2.72 Å (99° apart) and 3 Ba (1 at 3.29 and 2 at 3.38 Å)", "S3": "2 Pa at 2.73 Å, 1 Au at 2.76 Å and 3 Ba (1 at 3.30 and 2 at 3.50 Å)", "S4": "1 Pa at 2.60 Å and 4 Ba (2 at 3.19 and 2 at 3.22 Å)", "S5": "1 Au at 2.41 Å and 4 Ba (2 at 3.02 and 2 at 3.04 Å)"}, "shortest_distances_of_other_pairs_Å": {"Ba–Au": 3.9}, "lowest_mixture_of_other_formulas": [{"formula": "Ba5Pa3S12", "space_group": "P-62m", "share_of_atoms": 0.741, "formation_energy_eV_per_atom": -2.245, "structure_is_by_analogy": true}, {"formula": "BaAu2S2", "space_group": "I4_1/amd", "share_of_atoms": 0.185, "formation_energy_eV_per_atom": -1.066}, {"formula": "AuS", "space_group": "C2/m", "share_of_atoms": 0.074, "formation_energy_eV_per_atom": -0.089, "structure_is_from": "our own calculations"}], "energy_above_that_mixture_meV_per_atom": 39}, "notes_on_the_results": {"notes": ["With a gap as narrow as this crystal's, r²SCAN+rVV10 can put the wrong valley lowest, as it does in Ge.", "Through its 8 S, Ba1 shares faces with 3 Ba, edges with 3 Ba, 2 Au and 3 Pa, and corners with 4 Ba, 2 Au and 3 Pa. Through its 8 S, Ba2 shares faces with 3 Ba and 1 Pa, edges with 3 Ba and 2 Pa, and corners with 4 Ba, 5 Au and 2 Pa. Through its 4 S, Au shares edges with 2 Ba and 2 Pa, and corners with 7 Ba and 2 Au (Au–S–Au 113°). Through its 6 S, Pa shares a face with 1 Ba, edges with 5 Ba, 2 Au and 2 Pa, and corners with 5 Ba.", "No moments survive from a start with parallel spins.", "The band gap is indirect, from Γ to the zone-boundary point k = (0.5, 0.5, 0.5). The least direct gap lies at the zone-boundary point k = (0, 1, 0). Here k is in the reciprocal axes of the conventional cell.", "At its size, the gap in r²SCAN+rVV10 is typically 20 to 40% too narrow, by our tests, and can be under half the real one."]}, "run_times": {"relaxation_and_ground_state": ["The learned potential PET-MAD, first guess at the structure, which DFT may not use (18 atoms): 17 s on 4 vCPUs (AMD EPYC).", "r²SCAN+rVV10 single point, 2 runs (18 atoms): 35 s (24 k-points) and 42 s (20 k-points, spin-polarised) on 4 vCPUs (Intel Xeon).", "r²SCAN+rVV10 single point, 2 runs (18 atoms): 33 s (120 k-points) and 34 s (160 k-points) on 16 vCPUs (Intel Xeon).", "r²SCAN+rVV10 relaxation (18 atoms, 81 k-points, 8 steps): 40 s on 16 vCPUs (Intel Xeon).", "r²SCAN+rVV10 single point with band energies, 2 runs (18 atoms, 81 k-points): 32 s (bands at 25 k-points) and 34 s (bands at 70 k-points) on 16 vCPUs (Intel Xeon).", "r²SCAN+rVV10+SOC single point with band energies, 2 runs (18 atoms, 24 k-points): 45 s (bands at 13 k-points) and 47 s (with a search for the band edges over many further k-points) on 16 vCPUs (Intel Xeon).", "Together these used 77 vCPU-minutes."]}}